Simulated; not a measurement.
{"formula": "MgFe2P2", "space_group": "I4/mmm", "property": "plasma frequency and Fermi velocity", "method": {"name": "r²SCAN", "program": "The DFT code and BoltzTraP2 26.3.1", "known_error": "In our tests on 28 metals, its plasma frequencies missed the measured ones by 13% in the median and were mostly too high, most of all in the magnets Fe and FeSn, at 1.7 and 2.6 times the measured."}, "notes": ["BoltzTraP2 interpolated the bands from 4752 irreducible k-points. The sums over the Fermi surface are at 300 K, without spin–orbit coupling, averaged over magnetic domains. The plasma frequency is Drude's, unscreened. All electrons are taken to have one mean free path λ, which isn't calculated. Correlations that make electrons heavier are left out.", "These are the figures of the magnetic order that is given, and can change much with that order.", "The remaining notes are on the crystal's structure and ground state.", "r²SCAN puts the magnetic metals Cr, Fe and Co too low in energy beside many of their compounds, so one that has been made can seem unstable, most of all where that element is among its competing phases.", "In square sheets of Fe in tetrahedra, r²SCAN gives moments that are too large, and often a gap. Real crystals with such sheets are mostly metals, with smaller moments or, as in FeSe and LiFeAs, no magnetic order.", "r²SCAN can give a metal moments that are too large, or that the real one lacks, and can choose the wrong order."], "caution": "The crystal's structure or ground state is in some doubt; see the notes after the results.", "structure": {"cell": {"a": 3.775, "c": 9.051}, "sites": [["Mg", "2a", 0, 0, 0], ["Fe", "4d", 0, 0.5, 0.25], ["P", "4e", 0, 0, 0.3754]], "relaxed_in": "r²SCAN", "starting_structure": "a calculated one from the Alexandria database"}, "values": {"plasma_frequency_eV": 1.8, "rms_fermi_velocity_1e5_m_per_s": 2.81, "resistivity_times_mean_free_path_1e-16_ohm_m2": 46.5, "lowest_plasma_frequency_eV": 1.76, "highest_plasma_frequency_eV": 1.87, "resistivity_times_mean_free_path_along_best_axis_1e-16_ohm_m2": 43.1, "resistivity_times_mean_free_path_along_worst_axis_1e-16_ohm_m2": 48.4}, "ground_state": {"method": "r²SCAN", "program": "dft", "energy_above_hull_meV_per_atom": 76, "magnetic_order": "antiferromagnetic"}, "notes_on_the_results": {"notes": ["The plasma frequency is 1.76 eV in the ab plane and 1.87 along c, with a root mean square of 1.80. On their own k-mesh, these sums have 0.20 states per eV and atom at the Fermi level.", "The resistivity times λ is 48.4 × 10⁻¹⁶ Ω m² in the ab plane and 43.1 along c, with a harmonic mean of 46.5.", "The remaining notes are on the crystal's structure and ground state.", "In its magnetic order, a distortion strains the crystal by up to 1.3%, which is averaged out in the structure that is given."]}, "run_times": {"this_property": ["r²SCAN single point with band energies, 14 runs (10 atoms, 672 k-points, spin-polarised): from 11 s (bands at 108 k-points) to 30 s (bands at 950 k-points) on 16 vCPUs, summing to 5.8 min.", "BoltzTraP2, band interpolation and Boltzmann transport, 4 runs (10 atoms, 8 bands): from 4 s (108 irreducible k-points) to 20 s (1,799 irreducible k-points) on 4 vCPUs (Intel Xeon), summing to 35 s.", "BoltzTraP2, band interpolation and Boltzmann transport (10 atoms, 8 bands, 4,752 irreducible k-points): 1.8 min on 32 vCPUs (AMD EPYC).", "Together these used 2.6 vCPU-hours."]}}